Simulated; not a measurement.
{"formula": "Ba5Bi2OSe", "space_group": "P4/mmm", "property": "electronic permittivity and Born charges", "method": {"name": "HSE06 perturbation theory, with the ions held, on the structure from r²SCAN+rVV10", "program": "dft", "known_error": "In our tests of HSE06 on 19 crystals without moments, the electronic permittivity was typically 2% from the measured one, and at worst 35% too low."}, "notes": ["The indices and the reflectance, at normal incidence, hold well below the gap and above the vibrations, and the polarisability is by Clausius and Mossotti's relation. A single permittivity is a mean over directions, and the single index and the reflectance follow from the mean electronic permittivity. The principal indices are listed lowest first, and the birefringence is their spread.", "Tensors have x along a and y in the plane of a and b, and a Born tensor is that of the atom at its site's listed position, with a row for each direction of the field. An element's sites are numbered in the structure's order.", "The remaining notes are on the crystal's structure and ground state.", "The ground state's two gaps alone don't show whether spin–orbit coupling has inverted the bands.", "Without spin–orbit coupling, the gap in r²SCAN+rVV10 of a compound of Pb, Bi or Po can be far wider than the real one, as it is in PbTe and Bi₂Te₃.", "With spin–orbit coupling a gap in r²SCAN+rVV10 is usually too narrow, unless the bands are inverted, so it needn't be nearer the real one than the gap without."], "caution": "Some of these results are doubtful; see the notes after them.", "values": {"electronic_permittivity": 7.62, "refractive_index": 2.76, "principal_refractive_indices": [2.688, 2.796, 2.796], "birefringence": 0.108, "reflectance_below_the_gap": 0.219, "electronic_polarisability_Å3_per_formula_unit": 55.4, "electronic_permittivity_tensor": [[7.82, 0, 0], [0, 7.82, 0], [0, 0, 7.23]], "born_charges_e": [{"site": "Ba1", "mean": 2.8, "tensor": [[2.39, 0, 0], [0, 2.39, 0], [0, 0, 3.63]]}, {"site": "Ba2", "mean": 2.41, "tensor": [[2.71, 0, 0], [0, 2.6, 0], [0, 0, 1.94]]}, {"site": "Ba3", "mean": 2.46, "tensor": [[2.56, 0, 0], [0, 2.56, 0], [0, 0, 2.26]]}, {"site": "Bi", "mean": -3.35, "tensor": [[-3.45, 0, 0], [0, -3.45, 0], [0, 0, -3.15]]}, {"site": "O", "mean": -3.04, "tensor": [[-3.55, 0, 0], [0, -3.55, 0], [0, 0, -2.03]]}, {"site": "Se", "mean": -2.82, "tensor": [[-2.37, 0, 0], [0, -2.37, 0], [0, 0, -3.7]]}]}, "structure": {"cell": {"a": 5.183, "c": 12.556}, "sites": [["Ba", "1a", 0, 0, 0], ["Ba", "2e", 0, 0.5, 0.5], ["Ba", "2h", 0.5, 0.5, 0.2504], ["Bi", "2g", 0, 0, 0.2909], ["O", "1d", 0.5, 0.5, 0.5], ["Se", "1c", 0.5, 0.5, 0]], "relaxed_in": "r²SCAN+rVV10", "starting_structure": "a calculated one from the Alexandria database"}, "ground_state": {"method": "r²SCAN+rVV10", "program": "dft", "energy_above_hull_meV_per_atom": 53, "magnetic_order": "none"}, "notes_on_the_results": {"notes": ["The DFT code puts the error of ε∞ from its k-points at 0.15, or 2.0% of its mean, which is within the 5% that we allow.", "Where the gap without exact exchange is narrow or closed, as it is here, HSE06's electronic permittivity can be far off.", "Spin–orbit coupling more than halves the gap in r²SCAN+rVV10, so these values, which leave it out, may be far off.", "The structure's stability wasn't tested in HSE06. In r²SCAN+rVV10 a vibration at Γ is imaginary, at 67i cm⁻¹."]}, "run_times": {"this_property": ["HSE06 single point (9 atoms, 32 k-points): 10 s on 16 vCPUs (Intel Xeon).", "HSE06 DFPT permittivity and Born charges with their ground state (9 atoms, 32 k-points, 864-point k-mesh for the field's response in a reduced basis, 9-point k-mesh for the exact exchange in that response): 47 min on 32 vCPUs (Intel Xeon).", "Together these used 25 vCPU-hours."]}}